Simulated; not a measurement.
{"title": "Later ligand exchange, on hydroxylated α-Al₂O₃(0001), with 15.3 bridging OH per nm²: first TaCl₅ binds at O–H and loses Cl as HCl; and in this step the grafted group loses Cl as HCl to another O–H", "sort": "later ligand exchange", "process": "Steps of this sort occur in a precursor's half-cycle of atomic layer deposition. These molecules and this surface are one of many combinations that were calculated for comparison, and need not be a working process.", "equation": "O–H* + O–TaCl₄* → (O)₂TaCl₃* + HCl", "notation": "A star marks what is bound to the surface. The atoms before a grafted atom count the surface's hydrogens that its ligands have taken, and it may be bonded to more.", "surface": "hydroxylated α-Al₂O₃(0001), with 15.3 bridging OH per nm², carrying the product of O–H* + TaCl₅ → O–TaCl₄* + HCl. Its Ta atom is bonded to one O and two OH of the face's own", "molecules": ["TaCl₅, tantalum pentachloride", "HCl, hydrogen chloride"], "series": [{"series": "on several surfaces: first TaCl₅ binds at X–H and loses Cl as HCl; and in this step the grafted group loses Cl as HCl to another X–H", "what_changes": "the surface", "here": "hydroxylated α-Al₂O₃(0001), with 15.3 bridging OH per nm²"}, {"series": "on hydroxylated α-Al₂O₃(0001), with 15.3 bridging OH per nm²: first MCl₅ binds at O–H and loses Cl as HCl; and in this step the grafted group loses Cl as HCl to another O–H", "what_changes": "the central atom M", "here": "Ta"}, {"series": "on hydroxylated α-Al₂O₃(0001), with 15.3 bridging OH per nm²: first TaL₅ binds at O–H and loses L as HL; and in this step the grafted group loses L as HL to another O–H", "what_changes": "the ligand L", "here": "Cl"}, {"series": "on hydroxylated α-Al₂O₃(0001), with 15.3 bridging OH per nm²: TaCl₅ loses one Cl after another, the first as it arrives from the gas", "what_changes": "the number of ligands already lost", "here": 1}], "method": {"slab": "The slab was cut from the bulk crystal, with 4 Al–O₃–Al layers, of which the lowest is held. Each outer Al was replaced by three H. Its back is bare and relaxed. The cell has r²SCAN+rVV10's own lattice constants. For this record DFT relaxed all but the 35 held atoms of the slab's 158 (Al₄₉TaH₂₀O₈₄Cl₄), in a periodic cell of 12.58 by 12.58 Å at 120° (1.37 nm²) that is 22.5 Å high.", "dft": "Plane-wave PAW DFT in our DFT code, with a cutoff of 540 eV (around which the plane waves fade out), the Γ point alone, Gaussian smearing of 0.01 eV and a dipole correction. Each gas is one molecule in a box, at the same cutoff. Structures were converged on r²SCAN+rVV10's own forces, to 0.03 eV/Å unless a doubt says otherwise, by our optimiser, in which a learned potential only chooses the next point. Each energy is then a single point with a search for lower electronic states, magnetic ones included. The values in HSE06-D3(BJ), rev-vdW-DF2, RPBE and ωB97M-V are such single points on r²SCAN+rVV10's structures, and not those methods' own minima or saddles. RPBE has no dispersion term, so can put a state that dispersion binds, as it does a large adsorbed molecule, far too high.", "search": "Paths were searched with the potential PET-MAD (PET-MAD-S 1.6, learned from r²SCAN without spin), with D3(BJ) added. From 30 choices of reacting atoms it relaxed 196 poses with the bonds half made, tried to climb from 29 of them to saddles, and drove the bonds from 20 other starts, and found 21 paths, repeats included. The choices were of these sorts: at an OH bonded to two Al and one Ta, with that group's own hydrogen; at an OH bonded to two Al, with that group's own hydrogen; at an OH bonded to two Al and one Ta, with the proton of a neighbour, an OH bonded to two Al; at an OH bonded to two Al and one Ta, with the proton of a neighbour, an OH bonded to two Al and one Ta; at an OH bonded to two Al, with the proton of a neighbour, an OH bonded to two Al. A second learned potential made 153 further searches for saddles. The path that is given began as the second potential's proposal. 6 of the lowest paths were then tried in DFT. The record gives one that runs downhill from the gas if there is one, and otherwise the lowest, preferring those without side reactions. Each saddle has a negative curvature in DFT, and was followed down on both sides. A lower path, or another reaction altogether, may exist. For the product, DFT also began from a like step's form, with this step's elements put in and relaxed on a learned potential.", "zero_point_terms": "They are harmonic, from the vibrations of 10 atoms at and around the reacting bonds, with all the others held. Each is for r²SCAN+rVV10's own states, and needn't suit a method whose value is between others."}, "known_errors": ["This sort of step missed our check against measurements. Against 4 measured apparent activation energies, of silanes with silica's OH and of water with Al–CH₃, with zero-point terms added, r²SCAN+rVV10 was off by 0.27 eV on average (31% of their mean size), and too low in 2. On the same structures the error was 0.26 eV (30%) in HSE06-D3(BJ), 0.28 eV (33%) in rev-vdW-DF2, 0.48 eV (56%) in RPBE. Of 5 differences over 0.3 eV between those cases, r²SCAN+rVV10 had the right sign in 3, and was off by 0.45 eV (55%) on average. One reference was measured in supercritical CO₂, and one is our slope through two measured rates. No barrier of a metal precursor, or on a nitride, was checked. As a rough test of energies, one molecule's ligand exchanges in r²SCAN+rVV10 released this share of a whole cycle's measured heat, which includes the film's condensation: 72% for Al₂O₃.", "In 97 random steps of this kind, searched with one potential, a second search with twice the tries found a path more than 0.1 eV lower, or one with no barrier, in 16, where barriers averaged 0.9 eV. Three slower ones hadn't ended, and neither search can find a mechanism that wasn't among its routes.", "On our structures, mostly of non-metals, VASP's single points repeated 133 of r²SCAN+rVV10's barriers to 0.008 eV on average (1% of their mean size), and 159 reaction energies to 0.012 eV (1%). A finer k-mesh moved such values by under 0.01 eV on average (under 1%), and by 0.17 eV at most.", "Energies are electronic ones, extrapolated to no smearing, with no zero-point, thermal or entropy terms and no spin–orbit coupling. They hold for this slab and coverage, and the slab's size wasn't varied for this case."], "doubts": ["Some of these results are doubtful; see the notes after them."], "reacting_bonds": {"site_and_mechanism": "at an OH bonded to two Al and one Ta, with the proton of a neighbour, an OH bonded to two Al", "bonds_to_form": ["H143–Cl156"], "bonds_to_break": ["O124–H143"], "pairs_that_the_search_drew_together": ["H150–O124"], "bonds_free_to_break_or_stay": ["Ta154–Cl156", "O128–H150"]}, "outcome": "One saddle was found on the path. The path's largest rise is from the surface before the step to the products apart.", "values": [{"quantity": "barrier", "definition": "The energy of the saddle less that of the surface before the step. The path itself starts 0.27 eV above the latter, and no barrier between those two was calculated.", "eV": {"r²SCAN+rVV10": 0.62, "HSE06-D3(BJ)": 0.66, "rev-vdW-DF2": 0.58, "RPBE": 0.45, "ωB97M-V": 0.76}, "agreement": "The slab's 4 methods with dispersion span 0.18 eV, or 29% of r²SCAN+rVV10's value.", "zero_point_term_to_add_eV": {"r²SCAN+rVV10": -0.12}}, {"quantity": "reverse barrier", "definition": "The energy of the saddle less that of the path's end.", "eV": {"r²SCAN+rVV10": 0.26, "HSE06-D3(BJ)": 0.28, "rev-vdW-DF2": 0.29, "RPBE": 0.41, "ωB97M-V": 0.31}, "agreement": "The slab's 4 methods with dispersion span 0.05 eV, or 19% of r²SCAN+rVV10's value.", "zero_point_term_to_add_eV": {"r²SCAN+rVV10": -0.02}}, {"quantity": "largest rise", "definition": "Each method's own largest rise from one state to a later one, between the reactants and the products, among the states that it calculated. In r²SCAN+rVV10 it's from the surface before the step to the products apart.", "eV": {"r²SCAN+rVV10": 0.78, "HSE06-D3(BJ)": 0.79, "rev-vdW-DF2": 0.69, "RPBE": 0.45, "ωB97M-V": 0.79}, "agreement": "The slab's 4 methods with dispersion span 0.10 eV, or 13% of r²SCAN+rVV10's value.", "zero_point_term_to_add_eV": {"r²SCAN+rVV10": -0.17}}, {"quantity": "reaction energy", "definition": "The energy of the products apart less that of the surface before the step. It's negative where the step releases energy. The surface after was relaxed from this path's end, and may not be in its lowest form.", "eV": {"r²SCAN+rVV10": 0.78, "HSE06-D3(BJ)": 0.79, "rev-vdW-DF2": 0.69, "RPBE": 0.0, "ωB97M-V": 0.79}, "agreement": "The slab's 4 methods with dispersion agree on the sign, and span 0.10 eV, or 13% of r²SCAN+rVV10's value.", "zero_point_term_to_add_eV": {"r²SCAN+rVV10": -0.17}}, {"quantity": "reaction energy to the lowest product found", "definition": "The same equation's energy, to the lowest product found, which DFT relaxed from a form that this or a like step had reached. This case's series take this value. In it O113 is bonded to Ta154, Al109 and Al99; O132 is bonded to H147, Al106, Al104 and Ta154; Ta154 is bonded to O113, O121, O132, Cl156, Cl158 and Cl155.", "eV": {"r²SCAN+rVV10": 0.39, "HSE06-D3(BJ)": 0.43, "rev-vdW-DF2": 0.31, "RPBE": -0.28, "ωB97M-V": 0.37}, "agreement": "The slab's 4 methods with dispersion agree on the sign, and span 0.12 eV, or 31% of r²SCAN+rVV10's value. RPBE, without dispersion, has the opposite sign to r²SCAN+rVV10."}, {"quantity": "reaction energy before anything leaves", "definition": "The energy of the path's end less that of the surface before the step.", "eV": {"r²SCAN+rVV10": 0.37, "HSE06-D3(BJ)": 0.37, "rev-vdW-DF2": 0.29, "RPBE": 0.04, "ωB97M-V": 0.45}, "agreement": "The slab's 4 methods with dispersion agree on the sign, and span 0.16 eV, or 43% of r²SCAN+rVV10's value. RPBE, without dispersion, has the same sign as r²SCAN+rVV10.", "zero_point_term_to_add_eV": {"r²SCAN+rVV10": -0.11}}, {"quantity": "desorption energy of what leaves", "definition": "The energy of the products apart less that of the path's end. It includes the surface's relaxation afterwards, and no barrier to it was searched for.", "eV": {"r²SCAN+rVV10": 0.41, "HSE06-D3(BJ)": 0.42, "rev-vdW-DF2": 0.4, "RPBE": -0.04, "ωB97M-V": 0.34}, "agreement": "The slab's 4 methods with dispersion agree on the sign, and span 0.08 eV, or 20% of r²SCAN+rVV10's value. RPBE, without dispersion, has the opposite sign to r²SCAN+rVV10.", "zero_point_term_to_add_eV": {"r²SCAN+rVV10": -0.06}}], "rate_constants": {"about": "log₁₀ of rates in s⁻¹ over one saddle at one site, by harmonic transition-state theory. Each takes its method's energies, and r²SCAN+rVV10's quantum vibrations of the atoms that the zero-point terms cover, with those under 50 cm⁻¹ raised to that. The spread is that of the methods with dispersion. It isn't the whole error, since tunnelling, other paths, anharmonic motion and the other atoms' entropy are left out. None is given where a barrier is too low for the theory, or from a molecule that the method binds by under 3kT. They haven't been checked against measurements, and aren't rates of growth or etching.", "tables": [{"of": "From the surface before the step over the saddle. The products lie above this saddle, so the whole step can be far slower.", "rates": [{"celsius": 100, "log10_per_second": {"r²SCAN+rVV10": 6.1, "HSE06-D3(BJ)": 5.6, "rev-vdW-DF2": 6.6, "RPBE": 8.4, "ωB97M-V": 4.2}, "spread_in_decades": 2.4}, {"celsius": 200, "log10_per_second": {"r²SCAN+rVV10": 7.5, "HSE06-D3(BJ)": 7.1, "rev-vdW-DF2": 8.0, "RPBE": 9.3, "ωB97M-V": 6.0}, "spread_in_decades": 2.0}, {"celsius": 300, "log10_per_second": {"r²SCAN+rVV10": 8.4, "HSE06-D3(BJ)": 8.1, "rev-vdW-DF2": 8.8, "RPBE": 10.0, "ωB97M-V": 7.2}, "spread_in_decades": 1.6}, {"celsius": 400, "log10_per_second": {"r²SCAN+rVV10": 9.1, "HSE06-D3(BJ)": 8.9, "rev-vdW-DF2": 9.4, "RPBE": 10.4, "ωB97M-V": 8.1}, "spread_in_decades": 1.3}]}, {"of": "Backwards from the path's end over the saddle. The molecule can desorb instead, so this doesn't rank gases by how readily they react.", "rates": [{"celsius": 100, "log10_per_second": {"r²SCAN+rVV10": 8.8, "HSE06-D3(BJ)": 8.4, "rev-vdW-DF2": 8.3, "RPBE": null, "ωB97M-V": 8.0}, "spread_in_decades": 0.8}, {"celsius": 200, "log10_per_second": {"r²SCAN+rVV10": 9.4, "HSE06-D3(BJ)": 9.2, "rev-vdW-DF2": 9.1, "RPBE": null, "ωB97M-V": 8.9}, "spread_in_decades": 0.5}, {"celsius": 300, "log10_per_second": {"r²SCAN+rVV10": 9.9, "HSE06-D3(BJ)": 9.6, "rev-vdW-DF2": 9.6, "RPBE": null, "ωB97M-V": 9.4}, "spread_in_decades": 0.5}, {"celsius": 400, "log10_per_second": {"r²SCAN+rVV10": 10.2, "HSE06-D3(BJ)": 10.0, "rev-vdW-DF2": 9.9, "RPBE": null, "ωB97M-V": 9.8}, "spread_in_decades": 0.4}]}]}, "states": {"about": "All of these are r²SCAN+rVV10's, unless a key names another method. An atom's number is its place in the cell, and a bonded neighbour is any atom within about 1.3 times the sum of the covalent radii, which at a saddle can be a mere contact. Energies count from the surface before the step, with any arriving gas far away. An imaginary wavenumber is from DFT's curvature along a direction that the optimiser's model gave, so its size is a lower limit. Stiff vibrations are the harmonic ones above 1300 cm⁻¹, of the atoms around the reacting bonds alone. A slab's gap and edges are those of the whole thin slab at its k-points, surface states and underside included, so they aren't the material's own. Where a molecule has no bound empty level, its LUMO is a state of its box. The dipole is the whole cell's, and is positive where its positive end is on top.", "in_order": [{"state": "the surface before the step", "is": "a minimum", "energy_eV": 0.0, "lengths_Å": {"H143–Cl156": 4.6, "O124–H143": 0.96, "H150–O124": 2.02, "Ta154–Cl156": 2.42, "O128–H150": 0.99}, "stiff_vibrations_per_cm": [3399, 3760], "bonded_neighbours_Å": {"O124": "H143 0.96, Al110 1.79, Al103 1.90", "O128": "H150 0.99, Al109 1.92, Al100 2.00, Ta154 2.21", "H143": "O124 0.96", "H150": "O128 0.99", "Ta154": "O121 1.89, O128 2.21, O114 2.29, Cl158 2.40, Cl156 2.42, Cl155 2.42, Cl157 2.42", "Cl156": "Ta154 2.42"}, "bader_charges_e": {"O124": -1.48, "O128": -1.44, "H143": 0.61, "H150": 0.65, "Ta154": 2.77, "Cl156": -0.61}, "gap_eV": {"r²SCAN+rVV10": 3.4, "HSE06-D3(BJ)": 4.36}, "band_edges_from_the_vacuum_eV": {"r²SCAN+rVV10": {"highest_filled": -7.05, "lowest_empty": -3.65}, "HSE06-D3(BJ)": {"highest_filled": -7.66, "lowest_empty": -3.29}}, "dipole_e_Å": -0.42}, {"state": "the path's start", "is": "a minimum", "energy_eV": 0.27, "lengths_Å": {"H143–Cl156": 1.94, "O124–H143": 1.01, "H150–O124": 1.01, "Ta154–Cl156": 2.51, "O128–H150": 2.21}}, {"state": "the saddle", "is": "a saddle", "energy_eV": 0.62, "lengths_Å": {"H143–Cl156": 1.44, "O124–H143": 1.32, "H150–O124": 0.98, "Ta154–Cl156": 3.39, "O128–H150": 2.19}, "angles_deg": {"O124–H143–Cl156": 167, "Ta154–Cl156–H143": 82}, "imaginary_wavenumber_per_cm": 79, "stiff_vibrations_per_cm": [1351, 3416], "bonded_neighbours_Å": {"O124": "H150 0.98, Al110 1.84, Al103 1.96", "O128": "Al109 1.85, Al100 1.95, Ta154 1.94", "H143": "Cl156 1.44", "H150": "O124 0.98", "Ta154": "O121 1.88, O128 1.94, O114 2.28, Cl157 2.35, Cl158 2.39, Cl155 2.41", "Cl156": "H143 1.44"}, "bader_charges_e": {"O124": -1.44, "O128": -1.45, "H143": 0.5, "H150": 0.65, "Ta154": 2.8, "Cl156": -0.59}, "gap_eV": {"r²SCAN+rVV10": 3.82, "HSE06-D3(BJ)": 4.79}, "dipole_e_Å": -0.6}, {"state": "the path's end", "is": "a minimum", "energy_eV": 0.37, "lengths_Å": {"H143–Cl156": 1.34, "O124–H143": 1.7, "H150–O124": 0.98, "Ta154–Cl156": 5.06, "O128–H150": 2.26}, "stiff_vibrations_per_cm": [2182, 3559], "bonded_neighbours_Å": {"O124": "H150 0.98, Al110 1.82, Al103 1.96", "O128": "Al109 1.87, Al100 2.06, Ta154 1.90", "H143": "Cl156 1.34", "H150": "O124 0.98", "Ta154": "O128 1.90, O121 1.91, O114 2.23, Cl157 2.31, Cl158 2.34, Cl155 2.44", "Cl156": "H143 1.34"}, "bader_charges_e": {"O124": -1.47, "O128": -1.4, "H143": 0.42, "H150": 0.63, "Ta154": 2.81, "Cl156": -0.45}, "gap_eV": {"r²SCAN+rVV10": 3.71, "HSE06-D3(BJ)": 4.84}, "dipole_e_Å": -0.46}, {"state": "the surface after the step", "is": "a minimum", "lengths_Å": {"H150–O124": 0.97, "O128–H150": 2.32}, "stiff_vibrations_per_cm": [3686], "bonded_neighbours_Å": {"O124": "H150 0.97, Al110 1.78, Al103 1.88", "O128": "Al109 1.86, Al100 2.03, Ta154 1.89", "H150": "O124 0.97", "Ta154": "O128 1.89, O121 1.90, O114 2.20, Cl158 2.33, Cl157 2.35, Cl155 2.44"}, "bader_charges_e": {"O124": -1.5, "O128": -1.4, "H150": 0.63, "Ta154": 2.83}, "gap_eV": {"r²SCAN+rVV10": 3.71, "HSE06-D3(BJ)": 4.84}, "band_edges_from_the_vacuum_eV": {"r²SCAN+rVV10": {"highest_filled": -6.96, "lowest_empty": -3.26}, "HSE06-D3(BJ)": {"highest_filled": -7.73, "lowest_empty": -2.89}}, "dipole_e_Å": -0.22}, {"state": "the leaving gas", "is": "a molecule of HCl", "lengths_Å": {"H143–Cl156": 1.28}, "stiff_vibrations_per_cm": [2973], "bonded_neighbours_Å": {"H143": "Cl156 1.28", "Cl156": "H143 1.28"}, "bader_charges_e": {"H143": 0.29, "Cl156": -0.29}, "homo_lumo_gap_eV": {"r²SCAN+rVV10": 7.77, "HSE06-D3(BJ)": 8.29}}]}, "structures": {"about": "Positions in Å of the reacting groups and the atoms that hold them, with the vacuum along +z. The slab is periodic in its plane, so two bonded atoms may be printed a cell apart. The minima and saddles are r²SCAN+rVV10's.", "the path's start": "Al100 1.77 5.18 11.27; Al103 5.45 8.34 11.33; Al109 3.55 3.15 11.74; Al110 2.67 7.78 11.67; O114 1.58 6.64 12.62; O121 0.64 4.36 12.65; O124 4.23 7.20 12.62; O128 3.04 4.67 12.64; H143 4.05 7.26 13.61; H150 4.57 6.26 12.53; Ta154 1.78 4.83 14.12; Cl155 0.41 3.23 15.27; Cl156 3.25 6.55 15.22; Cl157 0.11 6.35 15.16; Cl158 3.46 3.40 15.21", "the saddle": "Al100 1.78 5.19 11.23; Al103 5.42 8.31 11.37; Al109 3.56 3.16 11.74; Al110 2.70 7.78 11.70; O114 1.58 6.62 12.64; O121 0.63 4.32 12.61; O124 4.25 7.28 12.55; O128 3.04 4.69 12.63; H143 4.16 7.32 13.87; H150 4.49 6.33 12.49; Ta154 1.72 4.83 14.05; Cl155 0.30 3.27 15.20; Cl156 3.96 7.07 15.27; Cl157 0.63 6.47 15.34; Cl158 3.39 3.70 15.33", "the path's end": "Al100 1.76 5.18 11.21; Al103 5.41 8.31 11.40; Al109 3.57 3.15 11.73; Al110 2.72 7.78 11.75; O114 1.52 6.62 12.61; O121 0.63 4.31 12.59; O124 4.24 7.34 12.64; O128 3.06 4.65 12.71; H143 4.72 7.81 14.20; H150 4.50 6.40 12.67; Ta154 1.72 4.91 14.03; Cl155 -0.37 4.70 15.27; Cl156 5.22 8.33 15.33; Cl157 2.30 6.67 15.42; Cl158 2.67 3.25 15.37"}, "notes_on_the_results": {"doubts": ["The path starts where O128–H150 parted already. No path up to there was converged, so a higher saddle may come first."]}, "run_times": ["search for the lowest product with the learned potential PET-MAD and D3(BJ), 2 runs (158 to 160 atoms): 529 to 628 s each on 16 vCPUs (AMD EPYC).", "first guesses at the step's saddles with the learned potential PET-MAD and D3(BJ), 2 runs (158 to 160 atoms): 610 to 934 s each on 16 vCPUs (AMD EPYC).", "relaxations with a learned potential, and not DFT, 2 runs (156 to 158 atoms): 22 to 45 s each on one shared H100.", "checks of the proposed structures with the learned potential PET-MAD and D3(BJ), 3 runs (158 to 160 atoms): 51 to 118 s each on 8 vCPUs (AMD EPYC, Intel Xeon).", "r²SCAN+rVV10 relaxation in our DFT code, with the learned potential PET-MAD choosing the steps, 12 runs (154 to 158 atoms): 35 to 186 s each on 16 vCPUs (AMD EPYC, AMD EPYC 9755, Intel Xeon).", "r²SCAN+rVV10 single point in our DFT code, with a search for lower electronic states, 17 runs (154 to 158 atoms): 46 to 708 s each on 16 vCPUs (AMD EPYC, AMD EPYC 9755, Intel Xeon, Intel Xeon 6975P-C).", "r²SCAN+rVV10 relaxation of a molecule in our DFT code, with the learned potential PET-MAD choosing the steps, 2 runs (2 to 6 atoms): 15 to 23 s each on 8 vCPUs (AMD EPYC).", "r²SCAN+rVV10 single point of a molecule in our DFT code, with a search for lower electronic states, 2 runs (2 to 6 atoms): 27 to 28 s each on 8 vCPUs (AMD EPYC, AMD EPYC 9755).", "relaxations with the learned potential PET-MAD and D3(BJ), 2 runs (156 to 158 atoms): 165 to 237 s each on 16 vCPUs (AMD EPYC).", "search for the step's paths with the learned potential PET-MAD and D3(BJ) (158 atoms): 4,542 s on 16 vCPUs (AMD EPYC).", "searches for saddles and their ends with a learned potential, and not DFT, 3 runs (158 atoms): 16 to 218 s each on one shared H100.", "turning groups about their bonds, with no energies: 3 s on 4 vCPUs (Intel Xeon).", "r²SCAN+rVV10 search for saddles and their ends in our DFT code, with the learned potential PET-MAD choosing the steps (158 atoms): 6,438 s on 16 vCPUs (Intel Xeon).", "rev-vdW-DF2 single point in our DFT code, with a search for lower electronic states, 2 runs (156 to 158 atoms): 72 to 197 s each on 16 vCPUs (Intel Xeon, Intel Xeon 6975P-C).", "RPBE single point in our DFT code, with a search for lower electronic states, 2 runs (156 to 158 atoms): 41 to 50 s each on 16 vCPUs (AMD EPYC 9755, Intel Xeon 6975P-C).", "HSE06-D3(BJ) single point in our DFT code, with a search for lower electronic states, 2 runs (156 to 158 atoms): 15 to 23 s each on one H100.", "ωB97M-V single point in our DFT code, with a search for lower electronic states, 2 runs (156 to 158 atoms): 23 to 24 s each on one H100.", "rev-vdW-DF2 single point of a molecule in our DFT code, with a search for lower electronic states (2 atoms): 21 s on 8 vCPUs (Intel Xeon).", "RPBE single point of a molecule in our DFT code, with a search for lower electronic states (2 atoms): 15 s on 8 vCPUs (Intel Xeon).", "HSE06-D3(BJ) single point of a molecule in our DFT code, with a search for lower electronic states (2 atoms): 23 s on 8 vCPUs (Intel Xeon).", "ωB97M-V single point of a molecule in our DFT code, with a search for lower electronic states (2 atoms): 62 s on 8 vCPUs (AMD EPYC 9755).", "rev-vdW-DF2 single points on 3 structures in our DFT code, with a search for lower electronic states (158 atoms): 477 s on 16 vCPUs (Intel Xeon).", "RPBE single points on 3 structures in our DFT code, with a search for lower electronic states (158 atoms): 129 s on 16 vCPUs (Intel Xeon 6975P-C).", "HSE06-D3(BJ) single points on 3 structures in our DFT code, with a search for lower electronic states (158 atoms): 41 s on one H100.", "ωB97M-V single points on 3 structures in our DFT code, with a search for lower electronic states (158 atoms): 70 s on one H100.", "r²SCAN+rVV10 force constants by finite differences in our DFT code, 4 runs (156 to 158 atoms): 329 to 437 s each on 16 vCPUs (AMD EPYC).", "r²SCAN+rVV10 force constants by finite differences in our DFT code (2 atoms): 42 s on 8 vCPUs (AMD EPYC 9755)."]}